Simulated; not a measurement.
{"formula": "Cu3SbSe3", "space_group": "Pnma", "property": "point defect", "of": {"defect": "interstitial Se"}, "method": {"name": "DD-RSH-CAM supercell at one k-point, with the atoms held where r²SCAN left them after a search in PBEsol, and corrected for its size", "program": "VASP 6.6.1, with our DFT code for the band gap and the permittivities, and pydefect 0.10.1 for the correction"}, "notes": ["Each charge's spin was chosen at a k-point that splits degenerate levels, and in PBEsol unless another came close there, so a higher one may be the true one. Only its likeliest places were calculated, so a lower one may have been missed. Only the nearest neighbours are listed, so longer bonds may be left out.", "The remaining notes are on the crystal's structure and ground state.", "r²SCAN puts Cu's and Ag's filled d levels too high, so such a compound's gap is typically 0.6 to 1.1 eV too narrow, and can close."], "caution": "Some of these results are doubtful; see the notes after them.", "structure": {"cell": {"a": 8.017, "b": 10.604, "c": 6.829}, "sites": [["Cu", "4c", 0.209, 0.25, 0.0532], ["Cu", "8d", 0.1034, 0.0508, 0.2269], ["Sb", "4c", 0.2472, 0.25, 0.6165], ["Se", "4c", 0.0089, 0.25, 0.3555], ["Se", "8d", 0.1576, 0.0598, 0.8449]], "relaxed_in": "r²SCAN", "starting_structure": "a measured one from the Crystallography Open Database"}, "values": {"host_band_gap_eV": 1.58, "stable_charges": [1, 0, -1], "transition_levels": [{"charges": "+1/0", "above_valence_band_eV": 0.43, "below_conduction_band_eV": 1.15}, {"charges": "0/-1", "above_valence_band_eV": 0.51, "below_conduction_band_eV": 1.07}]}, "ground_state": {"method": "r²SCAN", "program": "our DFT code", "energy_above_hull_meV_per_atom": 31, "magnetic_order": "none"}, "notes_on_the_results": {"notes": ["Charges from +2 to −2 were calculated, in a supercell of 56 atoms whose images lie 10.5 Å apart. There, at one mean-value k-point, away from Γ, VASP relaxed a range of defect structures with PBEsol, and then, with r²SCAN, the best at each charge that the defect held. A relaxation stops, often at its first step in the second functional, once it is predicted to gain under 4 meV more in the first or 8 meV in the second, and that gain is counted. One that runs out of steps may have up to 50 meV left. The size correction (after Kumagai and Oba) uses a static permittivity of 12.2 to 18.9 by axis.", "VASP then ran DD-RSH-CAM on five of the defect's structures and on the perfect cell, with the atoms held. Those are the states that were stable in r²SCAN or might become so, and the hybrid hasn't tested any other charge. The valence-band top is the perfect cell's highest level, moved by r²SCAN's step from its k-point to the true top, and the gap of 1.6 eV is DD-RSH-CAM's by our DFT code. These values leave out spin–orbit coupling, which narrows the ground state's gap by 0.03 eV. DD-RSH-CAM's share of exact exchange falls from 100% at short range to 8% at long range, which is the inverse of the crystal's electronic permittivity, and is half way between at 0.4 Å. In our tests DD-RSH-CAM gives Cu₂O its measured gap, but makes those of CuCl, CuBr and CuI 0.5 to 0.8 eV too wide.", "As the Fermi level rises through the gap, the defect's charge goes from +1 to 0, then −1. (+1/0) lies 0.43 eV above the valence-band top and 1.15 eV below the conduction-band bottom. (0/−1) lies 0.51 eV above the valence-band top and 1.07 eV below the conduction-band bottom.", "Counting from the valence-band top, the study from r²SCAN's energies, in HSE06's gap of 1.3 eV, has (0/−1) at 0.92 eV; (−1/−2) at 1.15 eV. That puts (0/−1) 0.39 eV and (−1/−2) 0.17 eV below HSE06's conduction-band bottom.", "At a charge of −1, with one unpaired electron and 67% of the atoms' spin on one Cu, it has 2 Cu at 2.42 to 2.75 Å and 1 Sb at 2.52 Å, and one Sb atom has moved 1.4 Å away from it. At a charge of 0, it has 1 Se at 2.46 Å, 2 Cu at 2.54 to 2.63 Å and 1 Sb at 2.58 Å, and one Cu atom has moved 0.9 Å away from it. At a charge of +1, with one unpaired electron and 70% of the atoms' spin on one Cu, it has 1 Se at 2.43 Å, 2 Cu at 2.50 to 2.66 Å and 1 Sb at 2.61 Å, and one Cu atom has moved 1.2 Å away from it.", "At a charge of +1, DD-RSH-CAM leaves a force of 1.1 eV/Å, net of any in the perfect cell, on an atom, so that state might gain up to some tenths of an eV by relaxing.", "At a charge of −2 at least one starting structure didn't settle, or rearranged the whole cell, and is left out. Its structures include those of a second search, for the crystal's doping limits, which chooses its own starting structures and charges. That search found the best at a charge of −1. Each of those new best structures, as PBEsol had it, was also relaxed at the charges beside its own, which gave no clearly lower state in which the defect holds its charge. Such a structure was kept in place of the first search's only if r²SCAN put it over 0.05 eV lower, both with and without the size correction and the band edges' moves. Where the hybrid ran a charge at which such a structure had replaced one of nearly the same energy, it ran both, and took the lower by its own energies.", "The charge 0 is stable by only 0.04 eV, which is within this method's error, so it may not be stable at all."], "on_the_method": {"known_error": "This sort of defect wasn't checked systematically, but donors' levels deeper than 0.1 eV were 0.4 eV from measured ones on average, and anion vacancies' 0.2 eV."}}, "run_times": {"this_property": ["Our DFT code, r²SCAN DFPT permittivity and Born charges with their ground state (28 atoms, 54 k-points, further k-points of its own for the field's response): 4.5 min on 16 vCPUs (AMD EPYC).", "Our DFT code, RPA@r²SCAN dielectric matrix at one q-point with its ground state (28 atoms, 2 k-points, 2,422 empty bands, 100 eV screening cutoff): 1.7 min on 16 vCPUs (AMD EPYC).", "Our DFT code, DD-RSH-CAM single point (28 atoms, 36 k-points): 19 min on 32 vCPUs (Intel Xeon).", "Our DFT code, DD-RSH-CAM's screened stand-in single point with band energies (28 atoms, 36 k-points, bands at 4 k-points): 12 min on 32 vCPUs (AMD EPYC).", "Our DFT code, HSE06 single point with band energies (28 atoms, 36 k-points, bands at 4 k-points): 9.9 min on 32 vCPUs (AMD EPYC).", "Our DFT code, r²SCAN single point with band energies (28 atoms, 54 k-points, bands at 4 k-points): 16 s on 16 vCPUs (AMD EPYC).", "Our DFT code, r²SCAN DFPT Γ-point phonons, permittivity and Born charges with their ground state (28 atoms, 54 k-points, further k-points of its own for the field's response): 7.7 min on 16 vCPUs (AMD EPYC).", "pydefect, finite-size charge corrections, 23 runs: 2 to 6 s each on 4 vCPUs, summing to 57 s.", "A calculation may also rest on runs that weren't added for it.", "Its runs, timed or not, include those on the perfect crystal, and the semilocal search for the defect's structures."]}}